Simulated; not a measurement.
{"formula": "ZrSi2", "space_group": "Cmcm", "property": "the elastic constants, and the bulk, shear and Young's moduli", "method": {"name": "small strains, starting from the crystal as relaxed in vdW-DF2", "program": "VASP 6.6.1", "run_in": "vdW-DF2", "as_run": ["VASP strained the relaxed crystal, in vdW-DF2."], "in_general": "The cell is strained slightly along each independent direction, its atoms are relaxed, and the elastic constants are read from the stresses, in the ground state's own method and magnetic order. The moduli are Hill's means for a dense polycrystal at 0 K. They say how a perfect crystal gives at first, and nothing of when it yields or breaks. Our DFT code, VASP or ABINIT gives the forces and stresses, and our own scripts fit the constants to them. Outside our DFT code they also relax the atoms, and they correct VASP's stress for its cutoff."}, "notes": ["VASP strained the relaxed crystal, in vdW-DF2."], "structure": {"cell": {"a": 3.775, "b": 15.393, "c": 3.733}, "sites": [["Zr", "4c", 0, 0.1076, 0.25], ["Si", "4c", 0, 0.4492, 0.25], ["Si", "4c", 0, 0.7497, 0.25]], "relaxed_in": "vdW-DF2", "starting_structure": "a measured one from the Crystallography Open Database"}, "values": {"bulk_modulus_in_GPa": 102, "shear_modulus_in_GPa": 76, "Young's_modulus_in_GPa": 182}, "notes_on_the_results": {"notes": ["Elastic constants in GPa (atoms relaxed under strains of about 2%, x along a and y in the plane of a and b): C₁₁ = 193, C₁₂ = 58.3, C₁₃ = 59.7, C₂₂ = 157, C₂₃ = 56.5, C₃₃ = 229, C₄₄ = 78.1, C₅₅ = 90.4, C₆₆ = 81.1.", "A polycrystal, by Hill's mean: bulk modulus 102 GPa, shear modulus 75.8 GPa, Young's modulus 182 GPa, Poisson's ratio 0.20."]}, "run_times": {"this_calculation": ["The learned potential PET-OMat, finite-difference Hessian to precondition DFT's relaxation, 6 runs (6 atoms): 12 s each on 4 vCPUs (Intel Xeon), summing to 72 s.", "VASP, vdW-DF2 relaxation in a fixed cell for the elastic constants, 6 runs (6 atoms, 18×18×18 k-mesh): from 34 min to 50 min (both of those: 3 steps) on 16 vCPUs, summing to 4.2 h.", "Together these used 67 vCPU-hours."]}}